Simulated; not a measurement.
{"formula": "Zr2CoN", "space_group": "Cmcm", "property": "altermagnetism and spin splitting", "method": {"name": "r²SCAN", "program": "dft", "known_error": "Its classing of a given order agreed with a second analysis for all 137 antiferromagnets in our tests, so it is as sure as the calculated order and structure."}, "notes": ["The remaining notes are on the crystal's structure and ground state.", "r²SCAN can give a metal moments that are too large, or that the real one lacks, and can choose the wrong order."], "structure": {"cell": {"a": 3.381, "b": 20.344, "c": 3.349}, "sites": [["Zr", "4c", 0, 0.0845, 0.25], ["Zr", "4c", 0, 0.3035, 0.25], ["Co", "4c", 0, 0.4605, 0.25], ["N", "4c", 0, 0.1947, 0.25]], "relaxed_in": "r²SCAN", "starting_structure": "a calculated one from the Alexandria database"}, "values": {"is_altermagnet": false, "largest_spin_moment_within_a_sphere_μB": 1.11}, "ground_state": {"method": "r²SCAN", "program": "dft", "energy_above_hull_meV_per_atom": 86, "magnetic_order": "antiferromagnetic"}, "notes_on_the_results": {"notes": ["In the calculated order, spins are parallel out to 3.35 Å, and opposed in all of the Co–Co pairs at 3.38 Å and in all at 4.10 Å. The real crystal's pattern can be another.", "It isn't an altermagnet, since a translation takes one spin's atoms to the other's, which makes the two spins' bands the same at every k-point. None of the orders that were searched is one."]}}